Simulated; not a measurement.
{"formula": "Nb3Ru4Zn", "space_group": "P4/mmm", "property": "orbital make-up of the electronic states", "method": {"name": "r²SCAN, with Löwdin's projections of the states", "program": "our DFT code", "known_error": "In our tests on 61 crystals, our DFT code and VASP agreed within 0.05 eV on a centre and 1 point on a share nine times in ten, but another choice of orbitals often changes a share by 10 to 60% of itself, and typically moves a centre by 0.1 eV, or by 0.3 for an early metal's d and 0.7 for a metal's p."}, "notes": ["Our DFT code projects the states on free atoms' orbitals, made orthogonal by Löwdin's method, and our own script averages over energy, so counts and shares are approximate.", "A shell's centre is the mean energy of the middle 80% of its filled states, over all its element's atoms, and its marks are the means around their 10% and 90% points. Its count includes its share of the bonds, so a formally empty shell has one too.", "In our tests against measurement (in arXiv:1505.05245 and arXiv:2007.11150), r²SCAN put the d states of Zn and Cd 1.6 to 3.2 eV too high.", "Energies are from the Fermi level, and states are counted down to −12 eV, or −17 for Nb 4d and Zn 3d. A shell may have gaps between its marks, so its centre is a mean and needn't be a level. Weight in a distant band can pull a mark far out, and the centre too.", "Densities of states are of both spins, and are converged to about 5%, except beside narrow peaks and in dips. Those at the Fermi level are averaged over about 0.1 eV, so beside a steep edge they take in its tail.", "The rest of the states lies in shells that aren't named, such as most elements' outer s, or in no orbital, as between the atoms. Most metals' empty p shells aren't projected on, so their neighbours' counts and shares take in part of that weight."], "structure": {"cell": {"a": 4.409, "c": 6.226}, "sites": [["Nb", "1a", 0, 0, 0], ["Nb", "1b", 0, 0, 0.5], ["Nb", "1c", 0.5, 0.5, 0], ["Ru", "4i", 0, 0.5, 0.2523], ["Zn", "1d", 0.5, 0.5, 0.5]], "relaxed_in": "r²SCAN", "starting_structure": "a calculated one from the Alexandria database"}, "values": {"filled_shells": {"Nb 4d": {"electrons_per_atom": 4.0, "centre_eV": -3.57, "lower_mark_eV": -5.4, "upper_mark_eV": -1.1}, "Ru 4d": {"electrons_per_atom": 7.4, "centre_eV": -3.28, "lower_mark_eV": -5.2, "upper_mark_eV": -1.5}, "Zn 3d": {"electrons_per_atom": 10.0, "centre_eV": -7.41, "lower_mark_eV": -7.5, "upper_mark_eV": -6.7}}, "states_at_the_fermi_level_per_eV_per_atom": 0.4, "mean_states_per_eV_per_atom_in_ranges_from_the_fermi_level": {"−1.5 to 0 eV": 0.43, "−0.3 to 0 eV": 0.3, "0 to 0.3 eV": 0.77, "0 to 1.5 eV": 1.2}, "shares_at_the_fermi_level_percent": {"Nb 4d": 58, "Ru 4d": 35, "the rest": 7}, "states_at_the_fermi_level_per_eV_per_atom_of_its_element": {"Nb 4d": 0.63, "Ru 4d": 0.28, "Zn 3d": 0.004}}, "ground_state": {"method": "r²SCAN", "program": "our DFT code", "energy_above_hull_meV_per_atom": 13, "magnetic_order": "none"}, "notes_on_the_results": {"notes": ["Within 1.5 eV of the Fermi level the density of states, per eV and atom and averaged over about 0.1 eV, is highest (1.58) at +0.50 eV. Within 1.5 eV of the Fermi level it is lowest (0.18) at −0.55 eV.", "The remaining notes are on the crystal's structure and ground state.", "The crystal lies 13 meV per atom above another structure of this formula, one built by analogy with a form of MgNb₃Ru₄, in space group I4/mmm."]}, "run_times": {"this_property": ["Our DFT code, r²SCAN single point with density of states (8 atoms, 384 k-points, 2,475-point k-mesh for the density of states): 12 s on 16 vCPUs (AMD EPYC)."]}}